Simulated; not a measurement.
{"formula": "Ba4CaZr5O15", "space_group": "P4/mmm", "property": "electric field gradients and quadrupole couplings", "method": {"name": "r²SCAN", "program": "dft", "known_error": "In our tests on 74 crystals, 83 quadrupole couplings of various elements lay typically 10% from the measured ones, and within 25% four times in five, though small ones can be far off."}, "notes": ["The gradients are for atoms at rest. Vzz is the tensor's principal value of largest size. A coupling is the size of eQVzz/h, for the isotope's tabulated quadrupole moment Q (Stone, IAEA, INDC(NDS)-0833, 2021). A site's number counts its element's sites in the structure's order.", "The remaining notes are on the crystal's structure and ground state.", "The gap in r²SCAN is typically 20 to 30% too narrow, by our tests."], "caution": "The crystal's structure or ground state is in some doubt; see the notes after the results.", "values": {"sites": {"Ba1": {"Vzz_1e21_V_per_m2": 0.28, "asymmetry": 0.0, "isotope": "137Ba", "quadrupole_coupling_size_MHz": 1.62, "highest_NQR_line_MHz": 0.808}, "Ba2": {"Vzz_1e21_V_per_m2": 0.135, "asymmetry": 0.0, "isotope": "137Ba", "quadrupole_coupling_size_MHz": 0.769, "highest_NQR_line_MHz": 0.384}, "Ca": {"Vzz_1e21_V_per_m2": -0.142, "asymmetry": 0.0, "isotope": "43Ca", "quadrupole_coupling_size_MHz": 0.14, "highest_NQR_line_MHz": 0.03}, "Zr1": {"Vzz_1e21_V_per_m2": 1.32, "asymmetry": 0.0, "isotope": "91Zr", "quadrupole_coupling_size_MHz": 5.63, "highest_NQR_line_MHz": 1.69}, "Zr2": {"Vzz_1e21_V_per_m2": -2.01, "asymmetry": 0.0, "isotope": "91Zr", "quadrupole_coupling_size_MHz": 8.57, "highest_NQR_line_MHz": 2.57}, "Zr3": {"Vzz_1e21_V_per_m2": 1.1, "asymmetry": 0.0, "isotope": "91Zr", "quadrupole_coupling_size_MHz": 4.7, "highest_NQR_line_MHz": 1.41}, "O1": {"Vzz_1e21_V_per_m2": -2.59, "asymmetry": 0.0, "Vzz_axis": "along c (towards a neighbouring Zr)", "isotope": "17O", "quadrupole_coupling_size_MHz": 1.6, "highest_NQR_line_MHz": 0.48}, "O2": {"Vzz_1e21_V_per_m2": -1.27, "asymmetry": 0.15, "Vzz_axis": "at right angles to c (towards a neighbouring Zr)", "isotope": "17O", "quadrupole_coupling_size_MHz": 0.787, "highest_NQR_line_MHz": 0.235}, "O3": {"Vzz_1e21_V_per_m2": -1.35, "asymmetry": 0.0, "Vzz_axis": "along c (towards a neighbouring Zr)", "isotope": "17O", "quadrupole_coupling_size_MHz": 0.839, "highest_NQR_line_MHz": 0.252}, "O4": {"Vzz_1e21_V_per_m2": -0.98, "asymmetry": 0.0, "Vzz_axis": "along c (towards a neighbouring Zr)", "isotope": "17O", "quadrupole_coupling_size_MHz": 0.606, "highest_NQR_line_MHz": 0.182}, "O5": {"Vzz_1e21_V_per_m2": -1.93, "asymmetry": 0.2, "Vzz_axis": "at right angles to c (towards a neighbouring Zr)", "isotope": "17O", "quadrupole_coupling_size_MHz": 1.19, "highest_NQR_line_MHz": 0.355}, "O6": {"Vzz_1e21_V_per_m2": -1.3, "asymmetry": 0.15, "Vzz_axis": "at right angles to c (towards a neighbouring Zr)", "isotope": "17O", "quadrupole_coupling_size_MHz": 0.805, "highest_NQR_line_MHz": 0.241}}}, "structure": {"cell": {"a": 4.187, "c": 20.93}, "sites": [["Ba", "2g", 0, 0, 0.1975], ["Ba", "2g", 0, 0, 0.3993], ["Ca", "1a", 0, 0, 0], ["Zr", "1d", 0.5, 0.5, 0.5], ["Zr", "2h", 0.5, 0.5, 0.0968], ["Zr", "2h", 0.5, 0.5, 0.2986], ["O", "1c", 0.5, 0.5, 0], ["O", "2e", 0, 0.5, 0.5], ["O", "2h", 0.5, 0.5, 0.1981], ["O", "2h", 0.5, 0.5, 0.3993], ["O", "4i", 0, 0.5, 0.0946], ["O", "4i", 0, 0.5, 0.2984]], "relaxed_in": "r²SCAN", "starting_structure": "a calculated one from the Materials Project"}, "ground_state": {"method": "r²SCAN", "program": "dft", "energy_above_hull_meV_per_atom": 40, "magnetic_order": "none"}, "notes_on_the_results": {"notes": ["By Löwdin's projections, O1's p orbital along the axis of Vzz holds 1.66 electrons, and the two across it 1.68 each on average; O3's p orbital along the axis of Vzz holds 1.67 electrons, and the two across it 1.67 each on average; O5's p orbital along the axis of Vzz holds 1.67 electrons, and the two across it 1.68 each on average. These counts move charge from anions to cations, so they compare only between sites with like neighbours, and to about 0.03 electron. In our tests an imbalance of under 0.2 electron followed the gradient poorly.", "The remaining notes are on the crystal's structure and ground state.", "Another structure of this formula, one from the Materials Project in space group I-42m, lies 11 meV per atom below the crystal."]}, "run_times": {"this_property": ["r²SCAN single point with electric field gradients (25 atoms, 98 k-points): 35 s on 4 vCPUs (Intel Xeon).", "r²SCAN single point (25 atoms, 98 k-points): 46 s on 4 vCPUs (Intel Xeon).", "Together these used 5.4 vCPU-minutes."]}}